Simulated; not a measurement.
{"film": "HfSi", "face": "HfSi(210)", "precursor": "HfCpCl3", "co_reactants": ["SiH3Cl"], "abbreviations": {"CpH": "cyclopentadiene, C5H6", "Cp": "cyclopentadienyl, C5H5"}, "about": "A calculated cycle of thermal atomic layer deposition (ALD), in growth on one face of the film itself, so it says nothing of nucleation on another material. Its values are calculated, and use a measurement only where they say so. The precursor and the process may never have been tried, and volatility wasn't calculated. * marks an adsorbed species, (g) a gas and (s) a solid. Formulas show which atoms are joined, and no multiple bonds.", "caveat": "In rev-vdW-DF2's tests of this slab with Cl, CO and an adatom, a finer k-mesh than the energies' moved an energy of adsorption by up to 0.004 eV (0.2%), a wider cell (where the site was the same) by 0.009 eV (0.5%), and more held layers by 0.07 eV (4.1%), where the percentages are of those energies' mean size.", "series": ["Thermal ALD on HfSi(210) with SiH3Cl, in which the metal's precursor changes", "Thermal ALD on HfSi(210) from HfCpCl3, in which the co-reactant changes", "Thermal ALD from HfCpCl3 and SiH3Cl, in which the film or its face changes"], "conditions": "HfCpCl3 at 10 Pa for 2 s, then SiH3Cl at 100 Pa for 10 s, each followed by 5 s in vacuum.", "method": {"slab": "The slab was cut from the crystal at rev-vdW-DF2's lattice (a = 6.878, b = 3.778, c = 5.234 Å), and is 6.0 Å thick, with its lowest 42% of atoms held and Si outermost. In rev-vdW-DF2 it had the lowest surface energy of 39 endings of 9 low-index faces that aren't polar, each in its smallest cell, at chemical potentials midway between those of the film's equilibria with its two neighbouring solids.", "dft": "Plane-wave PAW DFT in our DFT code. Each adsorbed fragment and each step was calculated alone on a slab about 11 to 14 Å wide. Learned potentials proposed poses and paths, and rev-vdW-DF2 gave the structures and the adsorbates' harmonic vibrations. r²SCAN+rVV10, optB88-vdW and RPBE are single points on those. optB88-vdW is close kin to rev-vdW-DF2, so their agreement shows little. RPBE has no dispersion, and can leave a molecule unbound on those structures, which acts as a false barrier to its landing, so its kinetics means little for bulky precursors.", "network": "The steps were listed by rule: the loss of each ligand, the scissions of small fragments, chosen transfers of H and of ligands, and the ways to volatile products. A step outside that list may be faster. A metal complex or silane that any of our cycles doses is taken only in the pose in which it lands, even where a step makes it on the face. Some have a form that is lower by 0.2 to about 2 eV, so such a step can be far too slow. A larger ligand breaks down only by the one or two routes that a rough search with the learned potential PET-MAD found easiest, and takes H in one order. That choice matters: for one Ru precursor, adding other cycles' carbon fragments cut the growth 7 to 600 times, and the precursor's own deposition thousands of times.", "rates": "Harmonic transition-state theory, on the adsorbates' own modes less a saddle's lowest, with those under 50 cm⁻¹ raised to that, and ideal gases with their full entropy. There's no tunnelling, and equivalent paths count once. Diffusion and a molecule's landing in its adsorbed state are assumed to have no barrier. An atom joins or leaves a solid, with no barrier, as a bare adatom. On a flat face a lone one usually lies well above the solid, so the last ligand may leave more easily at a real step or island. A metal atom can also do so with one of the face's O, as at a kink, and in a further run with one halogen. Either can give etching, which may or may not be real. Where DFT's layers of a compound film's own elements, or of Al or Zn, gather into islands, atoms also pass straight between those and the solids, which can speed etching as well as growth, though a step's values are a lone adatom's. Other atoms first have to leave theirs.", "simulation": "Our own mean-field rate equations, with 15 sites a nm² and nothing fitted to measurements, ran from the clean face for up to 100 cycles. Residues can go on building up for thousands, so even a growth that isn't marked as still changing may later fall, or stop. By-products never return, one with a metal, Si or B but no C or H leaves no faster than its vapour pressure in that functional allows (where it isn't also a reactant, and the calculated solids and 100 Pa of O2 can make it up; RPBE's is often many powers of ten above the others', and can give false etching), and the face keeps its structure. In a cycle, residues stay on top and block the face, and a solid that their chemical potentials favour is only noted. The precursor was also run by itself, on the steps that all its cycles on this face share, and once more with its metal's carbides, nitrides, oxides and phosphides free to grow and one atomic layer of the film within reach. Any carbon of its own can also become graphite, with no barrier, in a third such run, and in no other. In those three its own O, and its N except on a nitride, are crowded as its other fragments are. No other solid has a surface of its own, so the model can miss the growth of an oxide that ends a real window. The cycles ended sooner only where they repeated exactly, or were very slow to integrate. Any others are marked as still changing if their deposit varied by over 5% plus 0.005 atoms a nm² in the last 30, unless they swing. A swing's mean can depend on the time steps. The metal and each calculated compound of the film's two elements can grow, with no barrier to nucleation or to mixing, though a bare metal atom reaches a compound only through its pure solid, and one atomic layer of the earlier film can react in each cycle, or in the whole of a reactant's run by itself. Many windows rest on that depth. Si or B that nothing takes up stays adsorbed, so its dose limits itself by assumption. Bare foreign adatoms that are under 1e-20 a site name no solid, unless the face also holds islands of them, or bare carbon chains.", "crowding": "A fragment's binding weakens as in DFT's layers of it, or of one with the same two or more atoms other than H, and steeply beyond the densest, which a small cell can make too sharp for a large ligand. Any other, and NH3, is raised by the layer's spreading pressure times its van der Waals footprint, and if it's volatile by at most its binding. Any attraction in DFT's layers is left out, unless single atoms gather into islands. A gas with a calculated vapour pressure counts as volatile above 1e-4 Pa, a sharp switch that can itself start or stop the growth. Only this cycle's own layers lend their curves, so another cycle on this face may crowd the same fragment differently. A molecule that may lie on top of the layer takes almost no room, so one that evaporates slowly can pile up past a layer. A metal complex's saddle is raised as its reactants are, and any other by the mean of its two sides. There are no hydrogen bonds between unlike species, so NH3 and H2O are hindered too much. In 5678 of our rev-vdW-DF2 calculations of a fragment or a saddle in a layer of another, made after this rule was chosen, the mean rise was 0.52 eV, and 0.80 eV by this rule, whose mean error was 0.50 eV (77% of the rises' mean size). 40% of those layers were of O, CO, Cl or F, and 75% on pure metals. A full layer can jam, since a step's products need their whole size in it, which can give a false lack of growth. Growth can be very sensitive to those sizes: making one residue 7% smaller cut one cycle's a hundredfold, and giving fragments that differ only in H their own sizes, in place of one, moved some onsets by over 200 K, in several functionals alike. The model also assumes that H crowds only H, that bare metal atoms crowd only each other, that a co-reactant's own O, N, halogen, Si, B, Al or Zn species crowd only each other (but for O beside a halide or oxide precursor), and that all the rest crowd each other. In DFT's layers those groups do crowd each other. The assumption stands in for a real layer's defects and for reactions on top of it, so the groups' amounts can add up to more than a real face holds. One further run has a single group. Where a layer was calculated in two cells, and its lone fragment binds more strongly in the wider one than in the narrower, that gain is left out, as is any smaller repulsion."}, "checks_against_measurements": ["This model missed our pass mark against published processes (70% of each outcome right, and temperatures within 50 K, better than guessing their median and 75% in order). So did an earlier version, whose cases guided its changes. It ran at its own doses, on flat faces, and is fitted to no case, but wasn't built blind to any. Growth counted, self-limited or not, at any temperature that the paper tried, unless one foreign solid stayed favoured. The figures are rev-vdW-DF2's. Its new cases are too few for a pass. Of 6 processes that grew the metal, it grew it in 3, but all of those are just old cases with one more dose. In 6 that grew an oxide or a nitride, it grew no metal, but nothing else either. For 7 precursors, its temperatures of decomposition were a mean 219 K from the published ones (42% of the absolute temperature; +162 K with its sign), or 120 K (23%; +40 K) if their carbon can become graphite, against 85 K for guessing their median. Many of the published ones are only upper bounds, and one is disputed. On the old cases, which are no test of the changes, it grew the metal in 19 of the 24 that did (RPBE in 4, and rev-vdW-DF2 in 2 if every adsorbate crowds every other), and wrongly in 3 of the 11 that didn't. It was off by 78 K (16%; +58 K) in 18 lowest reported temperatures of growth, against 47 K for guessing, and by 267 K (50%; +255 K) in 8 of decomposition, or 126 K (24%; +37 K) with graphite, against 86 K. Temperatures outside 50 to 650 °C count as those ends, and without graphite 9 of the 15 precursors didn't decompose below 650 °C. Most of the processes that grew the metal burn the ligands of Ru, Rh or Ir, and none confirms the model's growth from a chloride, or of a silicide or an aluminide.", "The model also missed our pass mark on published processes for Co, Cu, Ni, Pt, W and four nitrides, with no silicide or aluminide among them. They were listed beforehand, but the model was then changed after runs on closely related cycles, and a few weren't calculated. In rev-vdW-DF2 it grew the metal in 13 of 15 that did (7 if every adsorbate crowds every other, and 4 in RPBE), though two of those were only a Cu precursor's own decomposition. The count stayed at 13 until more of nitrogen's steps were added, which made it 14, but that came after these results had been seen, so the gain is no test. It grew the metal in just 2 of 12 more that had been set aside as poorer tests. It grew a conducting nitride in 2 of 10 that did, and only from 450 °C. Of 28 that gave an oxide, another nitride or nothing, it wrongly grew the conductor in 11 (4 with that crowding), and nothing in 14. With O₂ or O₃ as the only co-reactant, all 12 processes of Co, Cu, Ni and W really gave oxides, but it gave the metal in 7. It was off by a mean 122 K (23% of the absolute temperature; +89 K with its sign) in 11 lowest reported temperatures of growth, most of all on the nitrides, against 79 K for guessing their median. In 11 temperatures of decomposition, many only bounds and none on Cu or Ni, it was off by 264 K (51%; +264 K), or 135 K (26%; +84 K) with graphite, against 66 K. Those figures count as 650 °C the 2 that didn't grow below that, and the 7 that didn't decompose (1 with graphite).", "Against the tabulated enthalpies of 26 whole reactions of 12 precursors (halides, carbonyls and RuO₄), for each molecule of precursor, the mean absolute error was 1.57 eV (47% of the mean size) in rev-vdW-DF2, 1.59 (47%) in r²SCAN+rVV10, 1.94 (57%) in optB88-vdW and 1.76 (52%) in RPBE. Every one was too far uphill in every method, so the methods' spread doesn't show this error. VASP repeated three of them in all but RPBE, and was a further 0.05 to 0.36 eV uphill (2% to 13% of the error). In rev-vdW-DF2, 93 differences between them of over 0.3 eV (5.1 on average) were 15% off, and 95% had the right sign. So rev-vdW-DF2 missed our pass mark (0.5 eV and 15%). For 3 that burn two precursors' ligands, the mean absolute error was 5.53 eV (8.9% of the mean size) in rev-vdW-DF2, 4.46 (7.1%) in r²SCAN+rVV10, 5.67 (9.1%) in optB88-vdW and 4.88 (7.8%) in RPBE. So rev-vdW-DF2 missed our pass mark (the same).", "Against 15 barriers of small molecules on Ru, Rh, Ir and NiAl, derived from measurements (three are those of functionals that match molecular beams, one of them RPBE), the mean absolute error was 0.41 eV (46% of the mean size) in rev-vdW-DF2, 0.50 (55%) in r²SCAN+rVV10, 0.35 (39%) in optB88-vdW and 0.16 (18%) in RPBE. On average rev-vdW-DF2 put the 7 from the gas 0.56 eV (77%) too low, the 5 splittings on the surface 0.29 eV (31%) too low and the 3 recombinations 0.28 eV (22%) too high. In rev-vdW-DF2, 29 differences between them of over 0.2 eV (0.87 on average) were 58% off, and 86% had the right sign. So rev-vdW-DF2 missed our pass mark (0.2 eV and 25%, with differences under 50% off and 85% right in sign). RPBE met it. Trends between faces are barely tested. No measured case had a halogen, a precursor or a large ligand, or was on Mo or a silicide.", "Against 9 binding energies of H, O and small molecules on Ru, Rh and Ir, derived from measurements, the mean absolute error was 0.33 eV (29% of the mean size) in rev-vdW-DF2, 0.49 (43%) in r²SCAN+rVV10, 0.33 (29%) in optB88-vdW and 0.29 (25%) in RPBE. In rev-vdW-DF2, all of them were too strong. RPBE's error is mostly that of NH₃ and two alkanes, which it binds too weakly or not at all. In rev-vdW-DF2, 7 differences between them of over 0.2 eV (0.61 on average) were 25% off, and 100% had the right sign. So rev-vdW-DF2 missed our pass mark (0.2 eV and 25%, with differences under 50% off and 85% right in sign). Trends between faces are barely tested. No measured case had a halogen, a precursor or a large ligand, or was on Mo or a compound."], "this_network": {"fragments": 77, "steps": {"with a saddle": 103, "with no saddle on their lowest proposed path": 2, "with an estimated top": 2, "dropped, since a fragment of theirs falls apart by itself": 2, "left out for want of a value": 1}, "layers": 14, "left_out": ["SiCl* + H* → HCl* + Si*"]}, "how_steps_are_given": "Each functional's list is the reaction energy and the barrier (electronic, in eV), and log10 of the rate constant per second at 200, 300 and 400 °C. All are for the bare face, and count from reactants that lie apart, so crowding changes them. A rate is the constant times each reactant's coverage, and a landing's is for one site at its dose's pressure. The bonds and the prefactor are rev-vdW-DF2's, and the prefactor goes with the electronic barrier at 300 °C. The lists of fastest steps rank only scissions, chosen transfers and desorption, and not additions or most other reverse steps, which may be faster.", "cycle": {"simulation": "rev-vdW-DF2's at 400 °C", "outcome": "no growth of HfSi, with solid SiC favoured", "route": "A closed route for one unit of film, which doesn't run at any useful rate. It's pieced together from the commonest steps in any of that simulation's cycles, with a preference for taking up a co-reactant and for ordinary by-products.", "net": {"reaction": "HfCpCl3(g) + 2 SiH3Cl(g) → HfSi(s) + 1/2 CpH(g) + SiCl2(g) + 5/4 C2H4(g) + 3 HCl(g)", "electronic energy, and free energy at 200, 300 and 400 °C with each gas at 1 bar, in eV": {"rev-vdW-DF2": [5.0, 3.25, 2.87, 2.5], "r²SCAN+rVV10": [5.57, 3.82, 3.45, 3.08], "optB88-vdW": [5.38, 3.63, 3.26, 2.89], "RPBE": [4.74, 2.99, 2.61, 2.25]}, "agreement": "The functionals agree on the sign at 300 °C, where they differ by up to 0.84 eV, or 28% of its mean size."}, "doses": [{"dose": "HfCpCl3", "sum": "HfCpCl3(g) + Si* → HfSi(s) + 1/2 cyclo[CCHCHCHCH]* + 3 HCl(g) + 5/4 C2*", "steps": [{"step": "HfCpCl3(g) → HfCpCl3*", "rev-vdW-DF2": [-2.38, 0.0, 3.6, 3.6, 3.6], "r²SCAN+rVV10": [-2.48, 0.0, 3.6, 3.6, 3.6], "optB88-vdW": [-2.4, 0.0, 3.6, 3.6, 3.6], "RPBE": [-0.47, 0.0, 1.7, 1.1, 0.7]}, {"step": "HfCpCl3* → HfCpCl2* + Cl*", "rev-vdW-DF2": [-0.31, 0.38, 8.9, 9.5, 10.0], "r²SCAN+rVV10": [-0.36, 0.45, 8.1, 8.9, 9.5], "optB88-vdW": [-0.34, 0.41, 8.5, 9.2, 9.7], "RPBE": [-0.62, 0.53, 7.2, 8.2, 8.8], "bonds_at_the_saddle": "Hf–Cl 3.20 Å", "log10_prefactor": 12.8}, {"step": "HfCpCl2* → HfCpCl* + Cl*", "rev-vdW-DF2": [0.42, 0.61, 6.3, 7.4, 8.2], "r²SCAN+rVV10": [0.49, 0.71, 5.2, 6.5, 7.4], "optB88-vdW": [0.45, 0.66, 5.8, 7.0, 7.8], "RPBE": [0.38, 0.76, 4.7, 6.0, 7.0], "bonds_at_the_saddle": "Hf–Cl 3.57 Å", "log10_prefactor": 12.7}, {"step": "HfCpCl* → Hf(Cp)* + Cl*", "rev-vdW-DF2": [0.94, 1.25, 0.0, 2.3, 4.0], "r²SCAN+rVV10": [1.08, 1.39, -1.5, 1.1, 2.9], "optB88-vdW": [0.91, 1.23, 0.3, 2.5, 4.2], "RPBE": [0.8, 1.1, 1.5, 3.6, 5.1], "bonds_at_the_saddle": "Hf–Cl 3.47 Å", "log10_prefactor": 13.3}, {"step": "Hf(Cp)* → Hf* + (Cp)*", "rev-vdW-DF2": [1.49, 2.06, -8.5, -4.7, -2.0], "r²SCAN+rVV10": [1.83, 2.36, -11.7, -7.4, -4.3], "optB88-vdW": [1.45, 1.99, -7.7, -4.1, -1.5], "RPBE": [1.68, 2.19, -9.9, -5.8, -3.0], "bonds_at_the_saddle": "Hf–C 3.37 Å", "log10_prefactor": 13.4}, {"step": "Hf* → Hf(s)", "reaction_energy_eV": {"rev-vdW-DF2": -1.46, "r²SCAN+rVV10": -1.71, "optB88-vdW": -1.49, "RPBE": -1.51}}, {"step": "Hf(s) + Si* → HfSi(s)", "reaction_energy_eV": {"rev-vdW-DF2": -1.74, "r²SCAN+rVV10": -1.95, "optB88-vdW": -1.7, "RPBE": -1.73}}, {"step": "HfCpCl3* → Hf(cyclo[CCHCHCHCH])Cl3* + H*", "rev-vdW-DF2": [0.04, 0.96, 4.8, 6.3, 7.3], "r²SCAN+rVV10": [0.12, 0.91, 5.2, 6.6, 7.6], "optB88-vdW": [0.15, 0.95, 4.8, 6.3, 7.3], "RPBE": [0.54, 0.89, 5.5, 6.8, 7.8], "bonds_at_the_saddle": "C–H 1.59 Å", "log10_prefactor": 14.7}, {"step": "Hf(cyclo[CCHCHCHCH])Cl3* → HfCl3* + cyclo[CCHCHCHCH]*", "rev-vdW-DF2": [-0.07, 0.32, 9.3, 9.9, 10.3], "r²SCAN+rVV10": [-0.15, 0.34, 9.1, 9.7, 10.2], "optB88-vdW": [-0.08, 0.28, 9.7, 10.2, 10.6], "RPBE": [-0.49, 0.08, 11.8, 12.0, 12.1], "bonds_at_the_saddle": "Hf–C 3.92 Å", "log10_prefactor": 12.7}, {"step": "HfCl3* + (Cp)* → HfCpCl3*", "note": "Its top is the highest of several saddles.", "rev-vdW-DF2": [0.05, 0.8, 4.3, 5.7, 6.7], "r²SCAN+rVV10": [0.01, 0.84, 3.8, 5.3, 6.4], "optB88-vdW": [0.06, 0.77, 4.6, 6.0, 6.9], "RPBE": [0.31, 1.13, 0.8, 2.8, 4.2], "bonds_at_the_saddle": "Hf–C 3.24 Å", "log10_prefactor": 12.7}, {"step": "cyclo[CCHCHCHCH]* → CHCHCHCHC*", "times": "1/2", "rev-vdW-DF2": [0.33, 1.84, -5.3, -2.0, 0.4], "r²SCAN+rVV10": [0.29, 1.92, -6.0, -2.6, -0.2], "optB88-vdW": [0.33, 1.85, -5.3, -2.0, 0.3], "RPBE": [0.52, 1.93, -6.1, -2.7, -0.3], "bonds_at_the_saddle": "C–C 2.06 Å", "log10_prefactor": 14.2}, {"step": "CHCHCHCHC* → CHCHCHC* + CH*", "times": "1/2", "rev-vdW-DF2": [0.11, 1.11, 1.9, 3.9, 5.2], "r²SCAN+rVV10": [0.07, 1.13, 1.7, 3.7, 5.1], "optB88-vdW": [0.1, 1.11, 1.8, 3.8, 5.2], "RPBE": [0.13, 1.18, 1.1, 3.2, 4.7], "bonds_at_the_saddle": "C–C 2.24 Å", "log10_prefactor": 13.6}, {"step": "CHCHCHC* → CHCHC* + CH*", "times": "1/2", "rev-vdW-DF2": [0.25, 1.31, -0.2, 2.1, 3.7], "r²SCAN+rVV10": [0.22, 1.42, -1.5, 1.1, 2.9], "optB88-vdW": [0.21, 1.28, 0.1, 2.4, 4.0], "RPBE": [0.33, 1.44, -1.6, 0.9, 2.8], "bonds_at_the_saddle": "C–C 2.10 Å", "log10_prefactor": 13.6}, {"step": "CHCHC* → CHC* + CH*", "times": "1/2", "rev-vdW-DF2": [0.7, 1.68, -3.4, -0.3, 1.8], "r²SCAN+rVV10": [0.64, 1.76, -4.2, -1.1, 1.2], "optB88-vdW": [0.69, 1.66, -3.2, -0.2, 1.9], "RPBE": [0.67, 1.62, -2.7, 0.2, 2.2], "bonds_at_the_saddle": "C–C 2.09 Å", "log10_prefactor": 14.4}, {"step": "CHC* → C2* + H*", "times": "1/2", "rev-vdW-DF2": [0.2, 1.01, 3.7, 5.4, 6.6], "r²SCAN+rVV10": [0.22, 1.11, 2.7, 4.5, 5.9], "optB88-vdW": [0.2, 1.0, 3.8, 5.5, 6.7], "RPBE": [0.35, 1.17, 2.1, 4.0, 5.4], "bonds_at_the_saddle": "C–H 1.87 Å", "log10_prefactor": 14.3}, {"step": "CH* → C* + H*", "times": "3/2", "rev-vdW-DF2": [0.78, 1.69, -3.8, -0.9, 1.2], "r²SCAN+rVV10": [0.95, 1.84, -5.4, -2.1, 0.1], "optB88-vdW": [0.75, 1.73, -4.2, -1.2, 0.9], "RPBE": [1.01, 1.78, -4.7, -1.6, 0.6], "bonds_at_the_saddle": "C–H 1.79 Å", "log10_prefactor": 14.0}, {"step": "Cl* + H* → HCl(g)", "times": "3", "note": "No minimum was found for HCl*, whose pieces stand for it.", "rev-vdW-DF2": [1.99, 1.99, -5.9, -2.2, 0.3], "r²SCAN+rVV10": [2.1, 2.1, -7.0, -3.1, -0.4], "optB88-vdW": [2.07, 2.07, -6.7, -2.9, -0.2], "RPBE": [1.53, 1.53, -0.9, 1.9, 3.8], "log10_prefactor": 15.3}, {"step": "2 C* → C2*", "times": "3/4", "rev-vdW-DF2": [-0.84, 0.83, 4.7, 6.2, 7.3], "r²SCAN+rVV10": [-1.08, 0.84, 4.5, 6.1, 7.2], "optB88-vdW": [-0.7, 0.85, 4.5, 6.1, 7.1], "RPBE": [-1.08, 0.67, 6.4, 7.6, 8.4], "bonds_at_the_saddle": "C–C 2.42 Å", "log10_prefactor": 13.5}]}, {"dose": "SiH3Cl", "sum": "1/2 cyclo[CCHCHCHCH]* + 2 SiH3Cl(g) + 5/4 C2* → 1/2 CpH(g) + SiCl2(g) + 5/4 C2H4(g) + Si*", "steps": [{"step": "SiH3Cl(g) → SiH3Cl*", "times": "2", "rev-vdW-DF2": [-1.59, 0.0, 5.0, 5.0, 4.9], "r²SCAN+rVV10": [-1.66, 0.0, 5.0, 5.0, 4.9], "optB88-vdW": [-1.49, 0.0, 5.0, 5.0, 4.9], "RPBE": [-0.69, 0.0, 5.0, 5.0, 4.9]}, {"step": "SiH3Cl* → SiH2Cl* + H*", "times": "2", "rev-vdW-DF2": [0.01, 0.27, 11.1, 11.6, 11.9], "r²SCAN+rVV10": [0.07, 0.31, 10.7, 11.2, 11.6], "optB88-vdW": [0.0, 0.24, 11.5, 11.9, 12.1], "RPBE": [0.05, 0.23, 11.5, 11.9, 12.2], "bonds_at_the_saddle": "Si–H 2.04 Å", "log10_prefactor": 13.9}, {"step": "SiH2Cl* → SiHCl* + H*", "times": "2", "rev-vdW-DF2": [0.04, 0.31, 10.2, 10.8, 11.1], "r²SCAN+rVV10": [0.04, 0.3, 10.4, 10.9, 11.2], "optB88-vdW": [0.07, 0.37, 9.6, 10.2, 10.7], "RPBE": [0.07, 0.32, 10.2, 10.7, 11.1], "bonds_at_the_saddle": "Si–H 2.02 Å", "log10_prefactor": 13.5}, {"step": "SiHCl* → SiCl* + H*", "times": "2", "rev-vdW-DF2": [0.19, 0.45, 9.0, 9.8, 10.3], "r²SCAN+rVV10": [0.3, 0.59, 7.6, 8.6, 9.3], "optB88-vdW": [0.22, 0.48, 8.7, 9.5, 10.0], "RPBE": [0.3, 0.53, 8.2, 9.0, 9.7], "bonds_at_the_saddle": "Si–H 2.13 Å", "log10_prefactor": 13.7}, {"step": "cyclo[CCHCHCHCH]* + H* → (Cp)*", "times": "1/2", "rev-vdW-DF2": [-0.02, 1.36, -0.8, 1.7, 3.4], "r²SCAN+rVV10": [0.01, 1.5, -2.4, 0.4, 2.4], "optB88-vdW": [-0.13, 1.38, -1.0, 1.5, 3.3], "RPBE": [-0.35, 1.33, -0.5, 2.0, 3.7], "bonds_at_the_saddle": "C–H 1.59 Å", "log10_prefactor": 13.6}, {"step": "(Cp)* + H* → CpH*", "times": "1/2", "rev-vdW-DF2": [0.66, 1.05, 1.0, 3.0, 4.5], "r²SCAN+rVV10": [0.66, 1.11, 0.4, 2.6, 4.1], "optB88-vdW": [0.71, 1.07, 0.8, 2.9, 4.3], "RPBE": [0.77, 1.0, 1.6, 3.5, 4.9], "bonds_at_the_saddle": "C–H 1.13 Å", "log10_prefactor": 12.3}, {"step": "CpH* → CpH(g)", "times": "1/2", "rev-vdW-DF2": [1.17, 1.17, 5.9, 7.9, 9.4], "r²SCAN+rVV10": [1.24, 1.24, 5.1, 7.3, 8.8], "optB88-vdW": [1.12, 1.12, 6.3, 8.3, 9.7], "RPBE": [-0.08, 0.0, 13.0, 13.1, 13.1], "log10_prefactor": 18.2}, {"step": "SiCl* → Cl* + Si*", "rev-vdW-DF2": [-0.46, 0.15, 11.3, 11.6, 11.8], "r²SCAN+rVV10": [-0.58, 0.17, 11.1, 11.4, 11.6], "optB88-vdW": [-0.44, 0.18, 11.0, 11.3, 11.5], "RPBE": [-0.55, 0.18, 10.9, 11.3, 11.5], "bonds_at_the_saddle": "Si–Cl 2.59 Å", "log10_prefactor": 12.9}, {"step": "SiCl* + Cl* → SiCl2*", "rev-vdW-DF2": [0.29, 0.39, 8.6, 9.3, 9.8], "r²SCAN+rVV10": [0.3, 0.48, 7.7, 8.5, 9.2], "optB88-vdW": [0.36, 0.42, 8.2, 9.0, 9.5], "RPBE": [0.42, 0.53, 7.1, 8.1, 8.8], "bonds_at_the_saddle": "Si–Cl 2.88 Å", "log10_prefactor": 12.7}, {"step": "SiCl2* → SiCl2(g)", "rev-vdW-DF2": [2.66, 2.66, -10.6, -5.8, -2.5], "r²SCAN+rVV10": [2.86, 2.86, -12.6, -7.5, -4.0], "optB88-vdW": [2.62, 2.62, -10.1, -5.4, -2.2], "RPBE": [1.68, 1.68, -0.1, 2.8, 4.8], "log10_prefactor": 17.6}, {"step": "C2* + H* → CHC*", "times": "5/4", "rev-vdW-DF2": [-0.2, 0.82, 4.8, 6.3, 7.4], "r²SCAN+rVV10": [-0.22, 0.89, 4.1, 5.7, 6.9], "optB88-vdW": [-0.2, 0.8, 5.0, 6.5, 7.5], "RPBE": [-0.35, 0.82, 4.8, 6.3, 7.4], "bonds_at_the_saddle": "C–H 1.87 Å", "log10_prefactor": 13.5}, {"step": "CHC* + H* → CH2C*", "times": "5/4", "rev-vdW-DF2": [-0.57, 0.47, 8.1, 9.0, 9.6], "r²SCAN+rVV10": [-0.55, 0.57, 7.1, 8.2, 8.9], "optB88-vdW": [-0.65, 0.48, 8.1, 9.0, 9.6], "RPBE": [-0.74, 0.47, 8.2, 9.1, 9.7], "bonds_at_the_saddle": "C–H 1.67 Å", "log10_prefactor": 13.2}, {"step": "CH2C* + H* → CH2CH*", "times": "5/4", "rev-vdW-DF2": [-0.22, 0.62, 6.6, 7.7, 8.5], "r²SCAN+rVV10": [-0.26, 0.67, 6.1, 7.3, 8.2], "optB88-vdW": [-0.21, 0.65, 6.3, 7.5, 8.4], "RPBE": [-0.28, 0.61, 6.7, 7.8, 8.6], "bonds_at_the_saddle": "C–H 1.73 Å", "log10_prefactor": 13.2}, {"step": "CH2CH* + H* → C2H4*", "times": "5/4", "rev-vdW-DF2": [0.14, 0.88, 4.1, 5.8, 6.9], "r²SCAN+rVV10": [0.18, 0.95, 3.4, 5.1, 6.4], "optB88-vdW": [0.04, 0.87, 4.2, 5.8, 7.0], "RPBE": [-0.18, 0.83, 4.6, 6.2, 7.3], "bonds_at_the_saddle": "C–H 1.66 Å", "log10_prefactor": 13.5}, {"step": "C2H4* → C2H4(g)", "times": "5/4", "rev-vdW-DF2": [0.83, 0.83, 7.2, 8.6, 9.5], "r²SCAN+rVV10": [0.89, 0.89, 6.6, 8.1, 9.1], "optB88-vdW": [0.85, 0.85, 7.0, 8.4, 9.3], "RPBE": [0.27, 0.27, 13.0, 13.1, 13.1], "log10_prefactor": 15.9}]}]}, "competing_reactions": {"fastest_steps_of_each_reactant_and_ligand": {"HfCpCl3*": [{"step": "HfCpCl3* → HfCpCl2* + Cl*", "values": "as above"}, {"step": "HfCpCl3* → HfCl3* + (Cp)*", "note": "Its top is the highest of several saddles.", "rev-vdW-DF2": [-0.05, 0.75, 6.0, 7.3, 8.2], "r²SCAN+rVV10": [-0.01, 0.83, 5.1, 6.6, 7.6], "optB88-vdW": [-0.06, 0.71, 6.4, 7.6, 8.5], "RPBE": [-0.31, 0.82, 5.2, 6.6, 7.6], "bonds_at_the_saddle": "Hf–C 3.24 Å", "log10_prefactor": 13.8}, {"step": "HfCpCl3* → Hf(cyclo[CCHCHCHCH])Cl3* + H*", "values": "as above"}, {"step": "HfCpCl3* → HfCpCl3(g)", "rev-vdW-DF2": [2.38, 2.38, -5.5, -1.2, 1.7], "r²SCAN+rVV10": [2.48, 2.48, -6.5, -2.1, 0.9], "optB88-vdW": [2.4, 2.4, -5.7, -1.4, 1.5], "RPBE": [0.47, 0.47, 13.0, 13.1, 13.1], "log10_prefactor": 19.7}], "SiH3Cl*": [{"step": "SiH3Cl* → SiH3* + Cl*", "rev-vdW-DF2": [-0.42, 0.02, 12.5, 12.5, 12.6], "r²SCAN+rVV10": [-0.46, 0.03, 12.4, 12.4, 12.5], "optB88-vdW": [-0.48, 0.02, 12.5, 12.6, 12.6], "RPBE": [-0.52, 0.03, 12.4, 12.5, 12.5], "bonds_at_the_saddle": "Si–Cl 2.56 Å", "log10_prefactor": 12.7}, {"step": "SiH3Cl* → SiH2Cl* + H*", "values": "as above"}, {"step": "SiH3Cl* → SiH3Cl(g)", "rev-vdW-DF2": [1.59, 1.59, 0.4, 3.3, 5.2], "r²SCAN+rVV10": [1.66, 1.66, -0.4, 2.6, 4.7], "optB88-vdW": [1.49, 1.49, 1.4, 4.1, 5.9], "RPBE": [0.69, 0.69, 10.0, 11.2, 12.0], "log10_prefactor": 17.2}], "(Cp)*": [{"step": "(Cp)* → cyclo[CCHCHCHCH]* + H*", "rev-vdW-DF2": [0.02, 1.38, -0.3, 1.9, 3.5], "r²SCAN+rVV10": [-0.01, 1.49, -1.5, 0.9, 2.7], "optB88-vdW": [0.13, 1.5, -1.7, 0.8, 2.6], "RPBE": [0.35, 1.67, -3.5, -0.7, 1.3], "bonds_at_the_saddle": "C–H 1.59 Å", "log10_prefactor": 14.0}]}, "the_precursor_alone": {"about": "One dose and purge of the precursor on the clean face at 400 °C, in rev-vdW-DF2's simulation.", "gases_given_off_less_taken_up_per_nm2": {"HfCpCl3(g)": -3.5, "HfCl4(g)": 2.7, "H2(g)": 2.3, "C2H2(g)": 0.12}, "left_on_each_nm2": {"CHCHCHC*": 1.5, "Hf(cyclo[CCHCHCHCH])*": 0.89, "cyclo[CCHCHCHCH]*": 0.82, "CHCHC*": 0.75, "C2*": 0.28, "Si*": 0.06}, "one_of_its_routes": "HfCpCl3(g) → 3/4 HfCl4(g) + 1/4 Hf(cyclo[CCHCHCHCH])* + 3/4 cyclo[CCHCHCHCH]* + 1/2 H2(g)", "steps": [{"step": "HfCpCl3(g) → HfCpCl3*", "values": "as above"}, {"step": "HfCpCl3* → HfCpCl2* + Cl*", "times": "1/4", "values": "as above"}, {"step": "HfCpCl3* → Hf(cyclo[CCHCHCHCH])Cl3* + H*", "times": "3/4", "values": "as above"}, {"step": "Hf(cyclo[CCHCHCHCH])Cl3* → HfCl3* + cyclo[CCHCHCHCH]*", "times": "3/4", "values": "as above"}, {"step": "HfCpCl2* → HfCpCl* + Cl*", "times": "1/4", "values": "as above"}, {"step": "HfCpCl* → Hf(Cp)* + Cl*", "times": "1/4", "values": "as above"}, {"step": "Hf(Cp)* → Hf(cyclo[CCHCHCHCH])* + H*", "times": "1/4", "rev-vdW-DF2": [0.33, 0.95, 3.8, 5.4, 6.4], "r²SCAN+rVV10": [0.35, 1.0, 3.3, 4.9, 6.1], "optB88-vdW": [0.44, 1.0, 3.3, 4.9, 6.0], "RPBE": [0.77, 1.07, 2.6, 4.3, 5.5], "bonds_at_the_saddle": "C–H 1.63 Å", "log10_prefactor": 13.7}, {"step": "HfCl3* + Cl* → HfCl4*", "times": "3/4", "rev-vdW-DF2": [-0.08, 0.32, 8.3, 8.9, 9.3], "r²SCAN+rVV10": [-0.07, 0.35, 7.9, 8.5, 9.0], "optB88-vdW": [-0.05, 0.33, 8.2, 8.8, 9.2], "RPBE": [0.21, 0.66, 4.7, 5.9, 6.7], "bonds_at_the_saddle": "Hf–Cl 3.12 Å", "log10_prefactor": 11.6}, {"step": "HfCl4* → HfCl4(g)", "times": "3/4", "rev-vdW-DF2": [2.69, 2.69, -10.3, -5.5, -2.2], "r²SCAN+rVV10": [2.87, 2.87, -12.2, -7.1, -3.5], "optB88-vdW": [2.71, 2.71, -10.5, -5.6, -2.3], "RPBE": [1.09, 1.09, 6.8, 8.6, 9.8], "log10_prefactor": 18.2}, {"step": "2 H* → H2*", "times": "1/2", "rev-vdW-DF2": [0.09, 0.67, 6.5, 7.7, 8.6], "r²SCAN+rVV10": [0.1, 0.71, 6.1, 7.4, 8.3], "optB88-vdW": [0.05, 0.66, 6.6, 7.8, 8.6], "RPBE": [-0.03, 0.62, 7.1, 8.2, 9.0], "bonds_at_the_saddle": "H–H 1.29 Å", "log10_prefactor": 13.6}, {"step": "H2* → H2(g)", "times": "1/2", "rev-vdW-DF2": [0.38, 0.38, 11.0, 11.6, 11.9], "r²SCAN+rVV10": [0.44, 0.44, 10.4, 11.1, 11.5], "optB88-vdW": [0.37, 0.37, 11.2, 11.7, 12.1], "RPBE": [0.18, 0.18, 13.0, 13.1, 13.1], "log10_prefactor": 14.9}]}, "by_thermodynamics": {"about": "Each reactant's most favourable overall reaction by itself or with the film, whatever its rate, among the calculated solids and this network's gases, by rev-vdW-DF2's free energy at 300 °C.", "HfCpCl3": {"reaction": "19/2 HfSi(s) + HfCpCl3(g) → 19/4 HfSi2(s) + 5 HfC(s) + 3/4 HfCl4(g) + 5/2 H2(g)", "electronic energy, and free energy at 200, 300 and 400 °C with each gas at 1 bar, in eV": {"rev-vdW-DF2": [-2.55, -4.45, -4.69, -4.94], "r²SCAN+rVV10": [-2.23, -4.13, -4.37, -4.62], "optB88-vdW": [-2.9, -4.8, -5.04, -5.3], "RPBE": [-0.6, -2.5, -2.74, -3.0]}, "agreement": "The functionals agree on the sign at 300 °C, where they differ by up to 2.30 eV, or 55% of its mean size."}, "SiH3Cl": {"reaction": "3/2 HfSi(s) + SiH3Cl(g) → 5/4 HfSi2(s) + 1/4 HfCl4(g) + 3/2 H2(g)", "electronic energy, and free energy at 200, 300 and 400 °C with each gas at 1 bar, in eV": {"rev-vdW-DF2": [-0.55, -0.94, -1.0, -1.08], "r²SCAN+rVV10": [-0.42, -0.8, -0.87, -0.94], "optB88-vdW": [-0.47, -0.85, -0.91, -0.99], "RPBE": [-0.34, -0.72, -0.79, -0.86]}, "agreement": "The functionals agree on the sign at 300 °C, where they differ by up to 0.21 eV, or 24% of its mean size."}}, "decomposition_in_the_gas": {"method": "Single points in Gaussian bases in our DFT code, on PBE0-D3(BJ) structures, for the single steps that a search with the learned potential OrbMol-v2 found likeliest. Saddles have transition-state theory's rates, and bonds that break without one a ceiling, from rejoining at every collision. The rates are for 10 Pa of the vapour in 100 Pa of N2, and are forward ones alone, so less is lost where the products rejoin. Surfaces, chains and routes of several steps aren't counted, and can be far faster. Against 5 measured rates of silanes' and aluminium alkyls' eliminations at high pressure, the rates were off by a mean factor of 18.1 in ωB97M-V, 19.8 in PBE0-D3(BJ) and 86.0 in r²SCAN-D4. As free-energy barriers, in ωB97M-V, 8 differences between them of over 0.2 eV (0.68 on average) were 29% off, and 100% had the right sign. So ωB97M-V missed our pass mark (tenfold, with differences under 50% off and 85% right in sign). No transition metal's rate was checked, nor the slowing at low pressure. These rates aren't in the simulation.", "HfCpCl3": {"fastest_at_400_°C": "HfCpCl3 → HfCl3 + Cp", "log10 of a ceiling on the calculated channels' forward rate per second at 200, 300 and 400 °C": {"ωB97M-V": [-28.7, -20.4, -14.6], "PBE0-D3(BJ)": [-27.5, -19.4, -13.7], "r²SCAN-D4": [-26.0, -18.2, -12.7], "ωB97M(2)": [-30.4, -21.8, -15.7], "CCSD(T)": [-29.0, -20.6, -14.7]}}, "SiH3Cl": {"fastest_at_400_°C": "SiH3Cl → SiHCl + H2", "log10 of the calculated channels' forward rate per second at 200, 300 and 400 °C": {"ωB97M-V": [-16.1, -11.2, -7.7], "PBE0-D3(BJ)": [-14.9, -10.2, -6.9], "r²SCAN-D4": [-14.4, -9.8, -6.6], "ωB97M(2)": [-17.2, -12.1, -8.5], "CCSD(T)": [-16.5, -11.5, -8.0]}}}}, "simulated_growth": {"about": "Simulated every 25 °C. Growth is the metal's atoms a nm² in the last cycle, and counts from 0.15. It's unlimited, as in chemical vapour deposition, if it's over 30 or if a dose of the precursor by itself still deposits over a quarter as much after 200 to 1,900 s of it, on the shared steps, which lack any traps or routes that this cycle's add. That deposit may then still be changing, by tenfold or more. What one reactant deposits otherwise is named at about that share, and etching is a net loss of the metal. Such rates assume an endless supply of gas. Self-limited growth needn't be saturated, since the cycle may clear the residues that stop a reactant by itself. A window is where growth is self-limited, the metal's share of the deposit is within 9 at.% of the film's, the precursor doesn't go on depositing with its residues, and no foreign solid is named. One is named only if it's favoured at the end of every dose (in unlimited growth, of the precursor's), among the elements and the incomplete set of compounds, nearly all binary, that were calculated. The face also has to hold over one atom a nm² of each of its foreign elements, even if only in whole ligands, so a solid may be favoured within a window too. Of several, the one that gains most for each of its atoms is named, though another may be more stable. All four functionals put every checked deposition from a halide, a carbonyl or RuO4 too far uphill, by about half of its enthalpy's mean size, so a lack of growth, or etching, may be false even where they agree.", "doubt": "The precursor's carbon has no sink in the model's main runs, so any that stays shuts the face, and limits the growth by assumption. A lack of deposition by the precursor alone, or a window's upper end, is therefore no sign that it's stable. In the other limit, if its carbon can also become graphite with no barrier, which may be too easy, the precursor alone first goes on depositing at 575 °C in rev-vdW-DF2. Only bare C atoms and chains become graphite, so any other fragments can jam the face, and delay that by over 100 K.", "rev-vdW-DF2": {"outcomes": {"50 °C": "no growth of HfSi", "75 to 650 °C": "no growth of HfSi, with solid SiC favoured"}, "°C": [100, 150, 200, 250, 300, 350, 400], "Hf in a cycle": [0, 0, 0, 0, 0, 0, 0], "Si in a cycle": [0, 0, 0, 0, 0, 0, 0], "Hf from the precursor alone, with no sink for its carbon": [0, 0, 0, 0, 0, 0, 0], "Hf from the precursor alone, if its residues can form solids, and its carbon graphite, with no barrier": [0, 0, 0, 0, 0, 0, 0], "C left in broken ligands by its first dose": [4.7, 5.9, 7.2, 7.6, 9.2, 14, 18], "at_400_°C_where_the_cycles_give_no_growth": {"left_on_each_nm2": {"Si*": 19, "C2*": 6.7, "CHCHC*": 0.16}, "most_limiting_step": "None was found within a few cycles, but making CHC* + H* → C2H2* ten times faster both ways helps later. Over the last 20 of 200 more cycles the mean growth is 1.3e-06 with that haste, and 7.3e-07 without. No other step was followed so long."}}, "r²SCAN+rVV10": {"outcomes": {"50 to 75 °C": "no growth of HfSi", "100 to 650 °C": "no growth of HfSi, with solid SiC favoured"}, "°C": [100, 150, 200, 250, 300, 350, 400], "Hf in a cycle": [0, 0, 0, 0, 0, 0, 0], "Si in a cycle": [0, 0, 0, 0, 0, 0, 0], "Hf from the precursor alone, with no sink for its carbon": [0, 0, 0, 0, 0, 0, 0], "Hf from the precursor alone, if its residues can form solids, and its carbon graphite, with no barrier": [0, 0, 0, 0, 0, 0, 0], "C left in broken ligands by its first dose": [4.6, 4.8, 6.2, 7.2, 7.4, 8.2, 12], "at_400_°C_where_the_cycles_give_no_growth": {"left_on_each_nm2": {"Si*": 17, "C2*": 5.0, "CHCHC*": 1.1, "CHCHCHC*": 0.43}}}, "optB88-vdW": {"outcomes": {"50 °C": "no growth of HfSi", "75 to 650 °C": "no growth of HfSi, with solid SiC favoured"}, "°C": [100, 150, 200, 250, 300, 350, 400], "Hf in a cycle": [0, 0, 0, 0, 0, 0, 0], "Si in a cycle": [0, 0, 0, 0, 0, 0, 0], "Hf from the precursor alone, with no sink for its carbon": [0, 0, 0, 0, 0, 0, 0], "Hf from the precursor alone, if its residues can form solids, and its carbon graphite, with no barrier": [0, 0, 0, 0, 0, 0, 0], "still_changing_in_the_last_cycle": "650 °C", "C left in broken ligands by its first dose": [4.6, 5.3, 7.1, 7.3, 7.7, 9.8, 16], "at_400_°C_where_the_cycles_give_no_growth": {"left_on_each_nm2": {"Si*": 17, "C2*": 6.1, "Hf(cyclo[CCHCHCHCH])*": 0.32}, "most_limiting_step": "The face is still slowly filling with C, of which the doses remove less than they bring."}}, "RPBE": {"outcomes": {"50 to 400 °C": "no growth of HfSi", "425 to 650 °C": "no growth of HfSi, with solid SiC favoured"}, "°C": [100, 150, 200, 250, 300, 350, 400], "Hf in a cycle": [0, 0, 0, 0, 0, 0, 0], "Si in a cycle": [0, 0, 0, 0, 0, 0, 0], "Hf from the precursor alone, with no sink for its carbon": [0, 0, 0, 0, 0, 0, 0], "Hf from the precursor alone, if its residues can form solids, and its carbon graphite, with no barrier": [0, 0, 0, 0, 0, 0, 0], "C left in broken ligands by its first dose": [0, 0, 0, 0, 0.0069, 0.025, 0.041], "at_400_°C_where_the_cycles_give_no_growth": {"left_on_each_nm2": {"Si*": 15, "Cl*": 0.52, "C2*": 0.32}}}, "rev-vdW-DF2, if every adsorbate crowds every other": {"50 to 100 °C": "no growth of HfSi", "125 to 175 °C": "no growth of HfSi, with solid SiC favoured", "200 to 225 °C": "no growth of HfSi, with solid C favoured", "250 to 375 °C": "no growth of HfSi, with solid SiC favoured", "400 to 650 °C": "no growth of HfSi"}, "rev-vdW-DF2, if a metal atom can join or leave the film with one halogen, as at a kink": {"50 °C": "no growth of HfSi", "75 to 650 °C": "no growth of HfSi, with solid SiC favoured"}}, "one_simulated_cycle": {"about": "Cycle 100 of rev-vdW-DF2's simulation at 400 °C, on each nm². Only the largest amounts are given.", "doses": [{"dose": "HfCpCl3", "gases_given_off_less_taken_up": {"HfCpCl3(g)": -0.0088, "HfCl4(g)": 0.0066}, "left_after_its_purge": {"Si*": 19, "C2*": 6.7, "CHCHC*": 0.17}, "change_in_solids": {}}, {"dose": "SiH3Cl", "gases_given_off_less_taken_up": {"C2H2(g)": 0.011, "H2(g)": 0.01, "SiH3Cl(g)": -0.0051}, "left_after_its_purge": {"Si*": 19, "C2*": 6.7, "CHCHC*": 0.16}, "change_in_solids": {}}], "atoms_still_piling_up_in_each_cycle": {"Si": 0.0051}}, "simulated_window_up_to_400_°C": {"rev-vdW-DF2": "none", "r²SCAN+rVV10": "none", "optB88-vdW": "none", "RPBE": "none", "agreement": "No functional has one.", "rev-vdW-DF2, if every adsorbate crowds every other": "none", "rev-vdW-DF2, if the steps whose tops weren't found have no barrier": "none", "rev-vdW-DF2, if a metal atom can join or leave the film with one halogen, as at a kink": "none"}}